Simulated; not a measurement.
{"formula": "Sc5SiS4", "space_group": "I4/m", "property": "shifts of the vibrations at Γ with pressure", "method": {"name": "harmonic modes at Γ, from force constants by perturbation theory in r²SCAN, in cells with 2% less and more volume, with the shape and atoms relaxed", "program": "The DFT code, with our own scripts for the modes and their slopes", "known_error": "In our only test on a metal, Sb, the slope was nearly twice the measured one, while in 14 insulators without moments, half of 62 measured slopes, all under 10 cm⁻¹ per GPa, were met within 0.4."}, "notes": ["A Grüneisen parameter is −d ln ν/d ln V, and a slope is that times the frequency over the bulk modulus, both at zero pressure and 0 K.", "In our tests, two codes' Grüneisen parameters differed by up to 0.15 for lines above 170 cm⁻¹, and mostly by up to 0.4 for those from 90 to 150, and none under 90 was compared. For a line near 90 cm⁻¹ that pressure softens fast, they were −5.9 and −4.4.", "In our tests on 20 non-magnetic metals in r²SCAN, 1.5 times the k-points along each axis changed the highest line's Grüneisen parameter by 3% or less in 18, and by 10 and 14% in the other two.", "The k-points can move a metal's low modes far: in our tests a denser mesh raised one by half in one metal, and made a large imaginary one real in another."], "caution": "Some of these results are doubtful; see the notes after them.", "structure": {"cell": {"a": 8.34, "c": 5.26}, "sites": [["Sc", "2a", 0, 0, 0], ["Sc", "8h", 0.2035, 0.4022, 0], ["Si", "2b", 0, 0, 0.5], ["S", "8h", 0.0995, 0.6981, 0]], "relaxed_in": "r²SCAN", "starting_structure": "a calculated one from the Alexandria database"}, "values": {"highest_mode_slope_cm-1_per_GPa": 5.5, "highest_mode_gruneisen_parameter": 1.37, "least_gruneisen_parameter_of_modes_from_50_cm-1": 0.3, "modes": [{"frequency_cm-1": 144, "symmetry": "Eg", "allowed_in": "Raman", "gruneisen_parameter": 0.5, "slope_cm-1_per_GPa": 0.7, "kinetic_energy_and_motion": "Sc 71%, S 29%"}, {"frequency_cm-1": 147, "symmetry": "Au", "allowed_in": "infrared", "gruneisen_parameter": 0.3, "slope_cm-1_per_GPa": 0.5, "kinetic_energy_and_motion": "Sc 73%, Si 23%"}, {"frequency_cm-1": 153, "symmetry": "Bu", "allowed_in": "neither Raman nor infrared", "gruneisen_parameter": 0.5, "slope_cm-1_per_GPa": 0.8, "kinetic_energy_and_motion": "Sc 73%, S 27%"}, {"frequency_cm-1": 156, "symmetry": "Ag", "allowed_in": "Raman", "gruneisen_parameter": 1.7, "slope_cm-1_per_GPa": 2.7, "kinetic_energy_and_motion": "Sc 90%"}, {"frequency_cm-1": 156, "symmetry": "Eu", "allowed_in": "infrared", "gruneisen_parameter": 2.0, "slope_cm-1_per_GPa": 3.1, "kinetic_energy_and_motion": "Sc 92%"}, {"frequency_cm-1": 172, "symmetry": "Bg", "allowed_in": "Raman", "gruneisen_parameter": 1.21, "slope_cm-1_per_GPa": 2.1, "kinetic_energy_and_motion": "Sc 82%, S 18%"}, {"frequency_cm-1": 180, "symmetry": "Eu", "allowed_in": "infrared", "gruneisen_parameter": 1.65, "slope_cm-1_per_GPa": 3.0, "kinetic_energy_and_motion": "Sc 89%"}, {"frequency_cm-1": 202, "symmetry": "Bg", "allowed_in": "Raman", "gruneisen_parameter": 1.42, "slope_cm-1_per_GPa": 2.9, "kinetic_energy_and_motion": "Sc 91%"}, {"frequency_cm-1": 206, "symmetry": "Ag", "allowed_in": "Raman", "gruneisen_parameter": 1.2, "slope_cm-1_per_GPa": 2.5, "kinetic_energy_and_motion": "Sc 85%, S 15%"}, {"frequency_cm-1": 271, "symmetry": "Ag", "allowed_in": "Raman", "gruneisen_parameter": 2.18, "slope_cm-1_per_GPa": 6.1, "kinetic_energy_and_motion": "S 88%; stretches Sc–S"}, {"frequency_cm-1": 273, "symmetry": "Eu", "allowed_in": "infrared", "gruneisen_parameter": 2.13, "slope_cm-1_per_GPa": 6.0, "kinetic_energy_and_motion": "S 84%; stretches Sc–S"}, {"frequency_cm-1": 277, "symmetry": "Bg", "allowed_in": "Raman", "gruneisen_parameter": 1.81, "slope_cm-1_per_GPa": 5.2, "kinetic_energy_and_motion": "S 92%; stretches Sc–S"}, {"frequency_cm-1": 290, "symmetry": "Bg", "allowed_in": "Raman", "gruneisen_parameter": 2.27, "slope_cm-1_per_GPa": 6.8, "kinetic_energy_and_motion": "S 81%, Sc 19%; stretches Sc–S"}, {"frequency_cm-1": 296, "symmetry": "Ag", "allowed_in": "Raman", "gruneisen_parameter": 1.96, "slope_cm-1_per_GPa": 6.0, "kinetic_energy_and_motion": "S 87%; stretches Sc–S"}, {"frequency_cm-1": 298, "symmetry": "Eg", "allowed_in": "Raman", "gruneisen_parameter": 2.22, "slope_cm-1_per_GPa": 6.8, "kinetic_energy_and_motion": "S 71%, Sc 29%; stretches Sc–S"}, {"frequency_cm-1": 298, "symmetry": "Eu", "allowed_in": "infrared", "gruneisen_parameter": 2.06, "slope_cm-1_per_GPa": 6.3, "kinetic_energy_and_motion": "S 69%, Sc 31%; stretches Sc–S"}, {"frequency_cm-1": 299, "symmetry": "Au", "allowed_in": "infrared", "gruneisen_parameter": 2.12, "slope_cm-1_per_GPa": 6.5, "kinetic_energy_and_motion": "S 62%, Sc 37%; stretches Sc–S"}, {"frequency_cm-1": 301, "symmetry": "Bu", "allowed_in": "neither Raman nor infrared", "gruneisen_parameter": 2.15, "slope_cm-1_per_GPa": 6.7, "kinetic_energy_and_motion": "S 73%, Sc 27%; stretches Sc–S"}, {"frequency_cm-1": 375, "symmetry": "Eu", "allowed_in": "infrared", "gruneisen_parameter": 0.98, "slope_cm-1_per_GPa": 3.8, "kinetic_energy_and_motion": "Si 79%, Sc 20%; stretches Sc–Si"}, {"frequency_cm-1": 390, "symmetry": "Au", "allowed_in": "infrared", "gruneisen_parameter": 1.37, "slope_cm-1_per_GPa": 5.5, "kinetic_energy_and_motion": "Si 69%, Sc 31%; stretches Sc–Si"}], "bulk_modulus_GPa": 97, "percent_change_of_axes_for_1_percent_of_volume": {"a": 0.34, "c": 0.32}}, "ground_state": {"method": "r²SCAN", "program": "dft", "energy_above_hull_meV_per_atom": 2, "magnetic_order": "none"}, "notes_on_the_results": {"notes": ["If it's really a metal, free electrons largely hide the infrared lines.", "A separate calculation of its harmonic spectrum, by frozen waves, found no imaginary mode at its own wavevectors."]}, "run_times": {"this_property": ["r²SCAN relaxation in a fixed cell, 5 runs (10 atoms, 500 k-points): from 6 s (2 steps) to 17 s (4 steps) on 16 vCPUs, summing to 49 s.", "r²SCAN DFPT Γ-point phonons with their ground state, 3 runs (10 atoms, 500 k-points): 5.8 to 19 min each on 16 vCPUs, summing to 40 min.", "Together these used 11 vCPU-hours."]}}